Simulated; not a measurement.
{"material": "amorphous SiO₂/largely crystalline HfO₂ with an oxide layer of 75% Y and 25% Eu", "family": "dipole layers between amorphous silica and largely crystalline hafnia", "design": {"dopant": "Y", "codopant": "Eu", "share": 25}, "added_cations_1e14_per_cm2": {"Eu": 1.81, "Y": 5.44}, "method": "Learned potentials made this structure. NEP89 quenched the two films, and PET-MAD relaxed them, and then, with every mass set to 25 u, melted the middle of the stack at 5000 K, held it at 3200 K for 4.5 ps, cooled it to 1400 K in 9 ps and then to 100 K, and relaxed it. r²SCAN in VASP at 420 eV (PAW, Γ point, dipole correction) then relaxed it for up to 12 steps, towards 0.12 eV/Å. Atoms tagged 0 stayed where the potentials put them, and those tagged 2 moved as one body. A threshold shift is the vacuum step of a blank, which is the same stack with a layer of HfO₂, less this stack's. The learned potential is poor for open 4f shells, so it melted Y in place of Eu, and only the DFT relaxation tells the two apart. There Eu is trivalent, with its 4f electrons held in the core, so their levels are left out of the gap. Our DFT code has no PAW file of Eu, Gd or Yb with 4f in the core, so VASP calculated these cells. The undoped ones are our DFT code's.", "check_against_measurements": "This method missed its check: for six elements, differences between mean shifts were 0.32 V off, where 0.25 was allowed and predicting no change gives 0.44. That supports a large change's direction, and not its size. The other quantities are unchecked. No measured shift was compared for Eu. Measured with Y alone, in other stacks: −0.14 V for 0.1 nm of its oxide, and −0.22 V for 0.7 nm (Zheng et al., IEEE Transactions on Electron Devices, 2022).", "limits": "There is no silicon channel, gate metal or fixed charge, and the layer was put at the interface by hand. The potentials have no explicit long-range electrostatics. PET-MAD's energies favour large dipoles more than r²SCAN's do, so it probably exaggerates differences between layers. The slab's free faces can set its gap. The melt's height is fixed by an assumed volume for each oxide, which the added thickness mostly repeats.", "note": "This is one small glass. Its step scatters from glass to glass by 0.6 to 1.2 V, depending on the layer, so only the mean of many is a prediction. A state's shares are of its weight inside VASP's PAW spheres, and another division would give other shares.", "zero_of_the_shifts": "The blank only adds HfO₂ to HfO₂, which should shift nothing, yet its vacuum step lies 0.26 ± 0.05 V from that of the stack with no layer, for an unknown cause. So the zero of these shifts is unsure by about that much, and those from the blank were mostly more negative than the measured ones.", "threshold_shift_of_all_cells_V": {"mean": -0.601, "standard_error": 0.073, "cells": 128, "mean_from_the_stack_with_no_layer": -0.336}, "r2SCAN": {"vacuum_step_hafnia_less_silica_eV": -1.282, "slab_gap_eV": 4.237, "highest_filled_state_shares": {"O": 0.93, "Si": 0.01, "Hf": 0.0, "Y": 0.02, "Eu": 0.04}, "lowest_empty_state_shares": {"O": 0.14, "Si": 0.0, "Hf": 0.85, "Y": 0.0, "Eu": 0.0}, "threshold_shift_V": -0.721, "largest_force_left_eV_per_angstrom": 0.095, "dopants": {"Eu": {"effective_coordination_number": 5.48, "oxygen_bond_angstrom": 2.29, "share_of_its_oxygens_on_Si": 0.67, "share_of_its_oxygens_on_Hf": 0.33}, "Y": {"effective_coordination_number": 5.88, "oxygen_bond_angstrom": 2.299, "share_of_its_oxygens_on_Si": 0.35, "share_of_its_oxygens_on_Hf": 0.65}}, "Si_O_Si_bridges": 42, "oxygens_on_one_Si": 12, "O_O_bonds": 0}, "structure_from_the_learned_potentials": {"cell_angstrom": [10.5, 10.5, 30.0], "elements": "O O Si O Si Si Si O O O O Si O O O O O O O Si O Si O Si O Si Si O O Si O Si O O O O O Si O O Si O Si Si O O Si O O O O Si Si O O O Si O Si O O O O O O O O Si O Si Si O Hf O O Hf O Hf O O Hf O Hf O O O O O Hf Hf O O Hf O O O O Hf O O Hf O O O O O O O Hf Hf O O O O Hf O Hf O Hf Hf O O Hf Hf Hf O O Hf O O Hf O Hf O O O O Hf O Hf O O O O O Y O O Y O O Eu O O Y Y Y O O O Y Eu O O", "tags": "01110001101101101001010101101101101111000100010111111011000110001001110122111111122221211221121121211211112212212122222112221121222221112211212111111111111111111111", "positions_angstrom": [[1.367, 3.552, 9.272], [10.198, 3.198, 14.409], [6.961, 4.728, 9.679], [4.204, 4.63, 12.764], [2.68, 0.043, 7.477], [1.785, 3.06, 7.776], [7.221, 2.867, 6.161], [5.173, 9.049, 13.199], [9.974, 7.476, 11.378], [1.906, 1.447, 7.709], [7.244, 8.753, 11.689], [3.782, 8.633, 12.554], [5.672, 4.278, 8.864], [2.231, 3.407, 16.173], [6.047, 6.158, 13.459], [3.459, 10.0, 8.823], [0.981, 0.982, 13.776], [0.466, 3.497, 6.851], [2.461, 7.602, 8.803], [3.492, 2.505, 15.647], [6.526, 1.433, 5.76], [1.25, 9.871, 13.708], [8.234, 2.994, 7.513], [7.63, 10.022, 10.818], [9.153, 5.465, 6.783], [4.355, 5.963, 13.612], [8.079, 1.17, 14.891], [6.089, 9.77, 6.994], [7.014, 0.956, 11.354], [6.605, 2.5, 11.488], [8.081, 5.749, 9.102], [10.375, 9.034, 11.041], [0.03, 2.527, 11.726], [5.876, 3.805, 6.374], [3.673, 2.407, 13.982], [0.911, 9.4, 12.2], [6.328, 5.58, 10.923], [1.048, 3.575, 10.937], [10.291, 7.312, 8.096], [7.688, 7.738, 7.571], [4.943, 3.433, 7.685], [8.885, 1.222, 13.457], [8.811, 6.591, 7.904], [9.366, 3.856, 6.631], [3.839, 0.305, 6.329], [3.715, 8.694, 10.955], [5.399, 0.698, 6.726], [2.463, 3.172, 11.625], [8.464, 5.638, 12.531], [7.429, 3.298, 10.312], [2.902, 9.626, 13.583], [10.091, 6.122, 12.294], [6.894, 5.231, 12.367], [5.242, 8.067, 8.784], [0.434, 5.042, 11.367], [3.591, 0.996, 16.15], [3.756, 8.474, 9.355], [8.5, 3.417, 5.242], [6.584, 8.789, 8.161], [4.968, 2.434, 11.591], [10.488, 6.237, 13.839], [1.533, 9.385, 7.181], [3.312, 3.668, 7.474], [7.314, 9.8, 9.21], [9.061, 0.795, 16.122], [0.505, 9.265, 9.573], [5.182, 1.82, 7.916], [10.305, 2.024, 13.29], [6.904, 3.625, 12.727], [3.802, 3.106, 12.509], [1.046, 8.33, 8.359], [9.231, 10.159, 11.03], [8.542, 9.653, 23.224], [5.044, 0.589, 24.751], [3.851, 5.905, 15.103], [6.957, 7.218, 16.939], [1.587, 9.464, 21.111], [3.382, 5.168, 16.85], [3.307, 9.459, 19.025], [0.114, 9.312, 19.021], [1.635, 0.269, 19.316], [10.29, 5.521, 22.943], [1.538, 4.402, 23.228], [3.292, 0.265, 22.94], [3.29, 5.513, 22.933], [0.167, 3.83, 18.946], [10.292, 0.27, 22.932], [4.858, 6.243, 17.691], [1.367, 5.418, 19.362], [6.792, 6.989, 24.325], [1.54, 0.587, 24.753], [4.923, 7.024, 20.677], [4.921, 0.32, 19.25], [1.538, 3.029, 24.702], [4.98, 1.604, 20.757], [10.072, 6.429, 19.593], [5.037, 3.031, 24.706], [10.237, 2.711, 20.615], [3.29, 2.987, 22.746], [8.567, 8.906, 20.984], [5.235, 5.446, 19.499], [8.539, 5.841, 24.759], [8.635, 8.252, 17.368], [1.49, 1.64, 20.791], [1.848, 6.979, 20.535], [1.607, 4.201, 21.086], [10.291, 8.244, 22.746], [6.791, 8.242, 22.742], [6.711, 8.249, 20.491], [10.292, 6.991, 24.33], [5.041, 5.84, 24.747], [5.06, 9.513, 21.071], [10.292, 2.994, 22.745], [8.652, 4.049, 20.996], [3.292, 6.986, 24.321], [3.291, 8.238, 22.737], [10.293, 1.737, 24.326], [6.793, 0.27, 22.934], [6.792, 1.735, 24.33], [3.287, 2.881, 20.571], [6.528, 4.015, 18.991], [8.542, 0.588, 24.752], [1.541, 9.652, 23.224], [3.292, 1.736, 24.33], [10.435, 8.131, 20.572], [5.811, 8.347, 15.831], [8.541, 8.283, 24.698], [3.333, 8.284, 20.681], [5.04, 8.281, 24.695], [8.543, 3.029, 24.7], [5.041, 4.398, 23.227], [6.792, 5.517, 22.936], [8.542, 4.404, 23.23], [0.357, 1.186, 18.16], [6.194, 1.428, 18.145], [7.043, 6.664, 19.207], [1.544, 8.281, 24.696], [5.043, 9.652, 23.224], [4.907, 4.193, 21.112], [6.643, 3.093, 17.079], [1.543, 5.84, 24.754], [1.79, 6.173, 17.501], [6.786, 2.991, 22.749], [7.411, 2.643, 15.233], [8.531, 2.949, 17.717], [7.167, 8.434, 13.781], [3.33, 4.478, 19.023], [8.192, 7.041, 15.171], [0.026, 2.788, 16.732], [4.69, 3.445, 16.311], [7.168, 5.15, 16.68], [8.635, 4.809, 14.883], [3.243, 1.552, 18.96], [0.64, 9.023, 14.901], [10.311, 7.322, 16.005], [8.82, 10.46, 18.2], [8.658, 4.989, 18.623], [6.9, 0.073, 14.677], [6.56, 9.476, 18.956], [8.817, 1.379, 20.214], [6.962, 2.555, 20.578], [4.77, 10.078, 15.097], [9.873, 5.155, 16.591], [3.48, 7.087, 12.877]]}, "structure_after_r2SCAN": {"cell_angstrom": [10.5, 10.5, 30.0], "elements": "O O Si O Si Si Si O O O O Si O O O O O O O Si O Si O Si O Si Si O O Si O Si O O O O O Si O O Si O Si Si O O Si O O O O Si Si O O O Si O Si O O O O O O O O Si O Si Si O Hf O O Hf O Hf O O Hf O Hf O O O O O Hf Hf O O Hf O O O O Hf O O Hf O O O O O O O Hf Hf O O O O Hf O Hf O Hf Hf O O Hf Hf Hf O O Hf O O Hf O Hf O O O O Hf O Hf O O O O O Y O O Y O O Eu O O Y Y Y O O O Y Eu O O", "tags": "01110001101101101001010101101101101111000100010111111011000110001001110122111111122221211221121121211211112212212122222112221121222221112211212111111111111111111111", "positions_angstrom": [[1.367, 3.552, 9.272], [10.53, 3.194, 14.364], [6.989, 4.692, 9.658], [4.382, 4.642, 12.723], [2.68, 0.043, 7.477], [1.785, 3.06, 7.776], [7.221, 2.867, 6.161], [5.403, 9.094, 13.128], [10.085, 7.482, 11.346], [1.906, 1.447, 7.709], [7.368, 8.651, 11.606], [4.004, 8.652, 12.515], [5.672, 4.278, 8.864], [2.596, 3.488, 16.157], [6.289, 6.118, 13.449], [3.459, 10.0, 8.823], [1.285, 1.007, 13.704], [0.466, 3.497, 6.851], [2.461, 7.602, 8.803], [3.814, 2.547, 15.606], [6.526, 1.433, 5.76], [1.479, 9.891, 13.67], [8.234, 2.994, 7.513], [7.697, 9.981, 10.803], [9.153, 5.465, 6.783], [4.6, 5.965, 13.564], [8.389, 1.123, 14.872], [6.089, 9.77, 6.994], [7.11, 0.909, 11.382], [6.733, 2.462, 11.459], [8.081, 5.749, 9.102], [10.449, 9.051, 11.061], [0.195, 2.519, 11.692], [5.876, 3.805, 6.374], [3.9, 2.428, 13.942], [1.0, 9.408, 12.206], [6.416, 5.519, 10.94], [1.187, 3.582, 10.925], [10.291, 7.312, 8.096], [7.688, 7.738, 7.571], [4.943, 3.433, 7.685], [9.184, 1.188, 13.438], [8.811, 6.591, 7.904], [9.366, 3.856, 6.631], [3.839, 0.305, 6.329], [3.775, 8.729, 10.939], [5.399, 0.698, 6.726], [2.617, 3.194, 11.591], [8.659, 5.591, 12.446], [7.498, 3.254, 10.24], [3.11, 9.621, 13.521], [10.261, 6.13, 12.235], [7.088, 5.178, 12.339], [5.242, 8.067, 8.784], [0.607, 5.058, 11.332], [3.831, 1.042, 16.126], [3.756, 8.474, 9.355], [8.5, 3.417, 5.242], [6.584, 8.789, 8.161], [5.101, 2.439, 11.528], [10.695, 6.263, 13.765], [1.533, 9.385, 7.181], [3.312, 3.668, 7.474], [7.314, 9.8, 9.21], [9.386, 0.764, 16.095], [0.505, 9.265, 9.573], [5.182, 1.82, 7.916], [10.576, 2.016, 13.255], [7.09, 3.57, 12.688], [3.963, 3.122, 12.464], [1.046, 8.33, 8.359], [9.289, 10.153, 11.053], [9.074, 9.675, 23.065], [5.576, 0.61, 24.593], [4.129, 5.953, 15.064], [7.32, 7.216, 16.864], [2.11, 9.51, 20.957], [3.796, 5.19, 16.813], [3.822, 9.485, 18.882], [0.678, 9.293, 18.842], [2.139, 0.305, 19.176], [10.821, 5.543, 22.784], [2.069, 4.424, 23.069], [3.824, 0.287, 22.781], [3.822, 5.534, 22.775], [0.63, 3.867, 18.829], [10.824, 0.292, 22.773], [5.293, 6.284, 17.61], [1.823, 5.439, 19.281], [7.323, 7.01, 24.166], [2.071, 0.609, 24.594], [5.417, 7.072, 20.56], [5.408, 0.344, 19.158], [2.069, 3.051, 24.544], [5.481, 1.638, 20.643], [10.551, 6.447, 19.533], [5.568, 3.052, 24.548], [10.742, 2.706, 20.462], [3.821, 3.008, 22.587], [9.087, 8.936, 20.794], [5.698, 5.481, 19.407], [9.07, 5.863, 24.6], [9.045, 8.2, 17.334], [2.0, 1.666, 20.656], [2.362, 7.028, 20.378], [2.114, 4.217, 20.956], [10.822, 8.266, 22.587], [7.322, 8.264, 22.583], [7.212, 8.272, 20.359], [10.823, 7.013, 24.172], [5.573, 5.861, 24.589], [5.569, 9.545, 20.931], [10.824, 3.016, 22.586], [9.174, 4.052, 20.853], [3.823, 7.008, 24.162], [3.823, 8.26, 22.578], [10.824, 1.759, 24.167], [7.324, 0.291, 22.776], [7.324, 1.757, 24.171], [3.793, 2.903, 20.445], [6.966, 4.043, 18.9], [9.074, 0.609, 24.593], [2.072, 9.674, 23.065], [3.823, 1.757, 24.172], [10.961, 8.164, 20.422], [6.138, 8.304, 15.756], [9.072, 8.304, 24.539], [3.839, 8.317, 20.538], [5.572, 8.302, 24.537], [9.075, 3.051, 24.541], [5.572, 4.42, 23.068], [7.324, 5.539, 22.777], [9.073, 4.426, 23.071], [0.792, 1.25, 18.132], [6.645, 1.446, 18.049], [7.495, 6.671, 19.116], [2.075, 8.303, 24.538], [5.574, 9.674, 23.065], [5.402, 4.223, 20.989], [7.034, 3.126, 17.018], [2.075, 5.862, 24.595], [2.215, 6.184, 17.441], [7.318, 3.012, 22.59], [7.736, 2.602, 15.192], [8.935, 3.01, 17.629], [7.404, 8.394, 13.719], [3.808, 4.5, 18.926], [8.49, 7.087, 15.116], [0.415, 2.826, 16.666], [5.07, 3.447, 16.227], [7.527, 5.162, 16.613], [8.942, 4.81, 14.809], [3.748, 1.577, 18.861], [0.915, 9.08, 14.908], [10.653, 7.332, 15.956], [9.291, 10.399, 18.144], [9.106, 5.031, 18.547], [7.213, 0.029, 14.628], [7.026, 9.476, 18.822], [9.312, 1.376, 20.124], [7.472, 2.565, 20.44], [5.041, 10.069, 15.097], [10.257, 5.187, 16.517], [3.752, 7.097, 12.82]]}, "run_times": ["melt and quench of 2 cells with the learned potential PET-MAD, 64 runs (164 atoms): 2,312 to 5,777 s each on 4 vCPUs (AMD EPYC, Intel Xeon).", "r²SCAN relaxation in VASP, 128 runs (164 atoms): 1,114 to 4,416 s each on 16 vCPUs (AMD EPYC, Intel Xeon).", "HSE06 single point in VASP, 4 runs (164 atoms): 1,417 to 2,151 s each on 16 vCPUs (AMD EPYC)."]}